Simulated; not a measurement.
{"formula": "Ba2SnS3F2", "space_group": "Pnma", "property": "dielectric response", "method": {"name": "r²SCAN perturbation theory, at 0 K", "program": "dft", "known_error": "In our tests against measurements, in r²SCAN, electronic permittivities of main-group and closed-shell compounds were typically 4% too high (65 crystals), and static ones under 20 were 4% off (85, mostly measured at room temperature)."}, "notes": ["The indices and the reflectance, at normal incidence, hold well below the gap and above the vibrations, and the polarisability is by Clausius and Mossotti's relation. A single permittivity is a mean over directions, and the single index and the reflectance follow from the mean electronic permittivity. The principal indices are listed lowest first, and the birefringence is their spread.", "Tensors have x along a and y in the plane of a and b, and a Born tensor is that of the atom at its site's listed position, with a row for each direction of the field. An element's sites are numbered in the structure's order.", "The listed frequencies are harmonic, at Γ and transverse, with each degenerate set given once. Stability away from Γ wasn't calculated.", "The values leave out spin–orbit coupling.", "The remaining notes are on the crystal's structure and ground state.", "The gap in r²SCAN is typically 20 to 30% too narrow, by our tests."], "values": {"static_permittivity": 9.52, "electronic_permittivity": 4.05, "ionic_permittivity": 5.47, "refractive_index": 2.01, "principal_refractive_indices": [1.966, 1.996, 2.07], "birefringence": 0.104, "reflectance_below_the_gap": 0.113, "electronic_polarisability_Å3_per_formula_unit": 23.1, "static_permittivity_tensor": [[9.81, 0, 0], [0, 9.94, 0], [0, 0, 8.8]], "electronic_permittivity_tensor": [[4.28, 0, 0], [0, 3.98, 0], [0, 0, 3.87]], "born_charges_e": [{"site": "Ba", "mean": 2.85, "tensor": [[2.67, -0.12, 0.02], [0.01, 3.2, 0.06], [-0.01, -0.16, 2.67]]}, {"site": "Sn", "mean": 2.76, "tensor": [[3.37, 0, -0.74], [0, 2.44, 0], [0.3, 0, 2.47]]}, {"site": "S1", "mean": -1.66, "tensor": [[-2.27, 0, 0.51], [0, -1.12, 0], [0.54, 0, -1.59]]}, {"site": "S2", "mean": -1.74, "tensor": [[-1.8, 0.19, -0.02], [0.18, -1.75, -0.2], [0.13, -0.47, -1.68]]}, {"site": "F", "mean": -1.65, "tensor": [[-1.41, 0, -0.01], [0, -2.11, 0], [-0.06, 0.01, -1.43]]}], "infrared_active_frequencies_cm-1": [37, 64, 66, 71, 85, 86, 87, 98, 113, 122, 128, 135, 148, 154, 159, 161, 174, 180, 180, 192, 193, 194, 194, 207, 255, 270, 282, 304, 305, 315, 326, 358, 369, 409], "permittivity_that_each_adds": [0.04, 0.0, 0.13, 0.0, 0.09, 0.02, 0.0, 0.69, 0.01, 0.0, 0.01, 0.0, 0.53, 0.68, 0.04, 0.2, 0.02, 0.01, 0.0, 0.04, 0.72, 0.45, 0.69, 0.01, 0.68, 0.02, 0.11, 0.06, 0.07, 0.07, 0.0, 0.01, 0.03, 0.04], "other_optical_frequencies_cm-1": [34, 45, 45, 66, 68, 74, 78, 79, 81, 82, 84, 87, 87, 87, 89, 92, 94, 109, 125, 126, 127, 130, 135, 137, 138, 148, 154, 155, 158, 160, 160, 177, 179, 179, 191, 192, 194, 206, 206, 206, 207, 208, 210, 231, 231, 237, 237, 265, 268, 271, 282, 304, 305, 317, 357, 368, 393, 393, 420], "highest_polar_longitudinal_frequency_cm-1": 420}, "structure": {"cell": {"a": 6.255, "b": 19.333, "c": 6.361}, "sites": [["Ba", "8d", 0.247, 0.076, -0.0025], ["Sn", "4c", 0.3431, 0.25, 0.5838], ["S", "4c", 0.2368, 0.25, 0.9584], ["S", "8d", 0.2568, 0.6373, -0.0159], ["F", "8d", 0.0009, 0.4993, 0.2528]], "relaxed_in": "r²SCAN", "starting_structure": "a measured one from the Crystallography Open Database"}, "ground_state": {"method": "r²SCAN", "program": "dft", "energy_above_hull_meV_per_atom": 0, "magnetic_order": "none"}, "notes_on_the_results": {"notes": ["Of the 5.47 that the ions add to the mean permittivity, 0.72 comes from the vibration at 193 cm⁻¹ (kinetic energy 88% F and 12% Ba), 0.69 from that at 98 cm⁻¹ (40% Ba, 36% Sn and 24% S) and 0.69 from that at 194 cm⁻¹ (88% F and 12% Ba). The lowest vibration that adds 0.1 or more is at 66 cm⁻¹ (49% Sn, 35% Ba and 13% S), and adds 0.13. The polar vibrations' mean frequency, weighted by what each adds and taken over inverse squares, is 148 cm⁻¹. That leaves out those under 66 cm⁻¹, which together add only 0.05.", "The lowest optical vibration's kinetic energy is 80% Ba and 10% F, and the highest one's 73% S and 27% Sn.", "The structure's symmetry forbids piezoelectricity."]}, "run_times": {"this_property": ["r²SCAN DFPT Γ-point phonons, permittivity and Born charges with their ground state (32 atoms, 18 k-points, further k-points of its own for the field's response): 2.7 min on 16 vCPUs (AMD EPYC)."]}}